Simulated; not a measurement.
{"formula": "YbSe", "space_group": "Fm-3m", "property": "the elastic constants, and the bulk, shear and Young's moduli", "method": {"name": "small strains, starting from the crystal as relaxed in r²SCAN+D4", "program": "our DFT code", "run_in": "r²SCAN+D4", "as_run": ["Our DFT code strained the relaxed crystal, in r²SCAN+D4."], "in_general": "The cell is strained slightly along each independent direction, its atoms are relaxed, and the elastic constants are read from the stresses, in the ground state's own method and magnetic order. The moduli are Hill's means for a dense polycrystal at 0 K. They say how a perfect crystal gives at first, and nothing of when it yields or breaks. Our DFT code, VASP or ABINIT gives the forces and stresses, and our own scripts fit the constants to them. Outside our DFT code they also relax the atoms, and they correct VASP's stress for its cutoff."}, "notes": ["Our DFT code strained the relaxed crystal, in r²SCAN+D4."], "structure": {"cell": {"a": 5.799}, "sites": [["Yb", "4a", 0, 0, 0], ["Se", "4b", 0.5, 0.5, 0.5]], "relaxed_in": "r²SCAN+D4", "starting_structure": "a measured one from the Crystallography Open Database"}, "values": {"bulk_modulus_in_GPa": 58, "shear_modulus_in_GPa": 45, "Young's_modulus_in_GPa": 108}, "notes_on_the_results": {"notes": ["Elastic constants in GPa (atoms relaxed under strains of about 2%): C₁₁ = 154, C₁₂ = 9.9, C₄₄ = 32.8.", "A polycrystal, by Hill's mean: bulk modulus 57.9 GPa, shear modulus 45.2 GPa, Young's modulus 108 GPa, Poisson's ratio 0.19.", "A scan of these strained cells with the program dftd4 found no sharp step in D4."]}, "run_times": {"this_calculation": ["Our DFT code, r²SCAN+D4 relaxation in a fixed cell for the elastic constants, 2 runs (2 atoms, 20×20×20 k-mesh, 1 step): 11 to 17 s each on 16 vCPUs (AMD EPYC).", "Our DFT code, r²SCAN+D4 relaxation in a fixed cell for the elastic constants (2 atoms, 20×20×20 k-mesh, 1 step): 9 s on 4 vCPUs (AMD EPYC).", "dftd4, D4 dispersion coefficients under strain (2 atoms): 1 s on 4 vCPUs (AMD EPYC).", "Together these used 8.1 vCPU-minutes."]}}